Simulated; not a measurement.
{"formula": "Cs3MgSn2Cl9", "space_group": "P-3m1", "property": "spin–orbit splittings at the band edges", "method": {"name": "r²SCAN with spin–orbit coupling", "program": "dft", "known_error": "In our tests on 11 semiconductors with no atom heavier than tellurium, r²SCAN's split-off energies were typically 5% under the measured ones (in Carrier and Wei, arXiv:cond-mat/0403409), while its gaps are usually too narrow, and its spin splittings have had only one test against measurement (Sakano et al., arXiv:1205.3005)."}, "notes": ["The bands, and so the gap, were made self-consistent with spin–orbit coupling, with no atom moved.", "The crystal has an inversion, which with time reversal keeps every level twofold, so no band's spins are split.", "Coordinates of k are in the reciprocal axes of the conventional cell.", "The remaining notes are on the crystal's structure and ground state.", "The gap of a halide in r²SCAN+rVV10 is typically 25 to 35% too narrow, by our tests."], "structure": {"cell": {"a": 7.585, "c": 9.258}, "sites": [["Cs", "1a", 0, 0, 0], ["Cs", "2d", "1/3", "2/3", 0.3389], ["Mg", "1b", 0, 0, 0.5], ["Sn", "2d", "1/3", "2/3", 0.8212], ["Cl", "3e", 0.5, 0, 0], ["Cl", "6i", 0.1549, 0.8451, 0.6559]], "relaxed_in": "r²SCAN+rVV10", "starting_structure": "a calculated one from the Alexandria database"}, "values": {"r²SCAN_gap_without_the_coupling_eV": 2.72, "r²SCAN_gap_with_the_coupling_eV": 2.62, "valence_top_at": "near k = (0.08, 0.08, 0)", "conduction_bottom_at": "Γ", "valence_spin_splitting_meV": 0, "valence_spin_splitting_coefficient_α_eV_Å": 0, "conduction_spin_splitting_meV": 0, "conduction_spin_splitting_coefficient_α_eV_Å": 0}, "ground_state": {"method": "r²SCAN+rVV10", "program": "dft", "energy_above_hull_meV_per_atom": 23, "magnetic_order": "none"}, "notes_on_the_results": {"notes": ["Without the coupling, the conduction edge at Γ has three levels within 686 meV. With it, the second pair of levels there lies 687 meV higher than the first, and the third 923 meV higher. The closest fit to one threefold level has a split-off energy of 470 meV. That doesn't count as a value, since levels so far apart may be unrelated, and fit by chance.", "Without the coupling, the valence edge isn't a threefold level that lies clear of the other bands, so it gets no split-off energy."]}, "run_times": {"this_property": ["r²SCAN single point, 2 runs (15 atoms): 11 s (18 k-points) and 20 s (100 k-points) on 4 vCPUs (Intel Xeon).", "r²SCAN single point with band energies, 2 runs (15 atoms, 18 k-points): 9 s (bands at 4 k-points) and 25 s (bands at 25 k-points) on 4 vCPUs (Intel Xeon).", "r²SCAN+SOC single point with band energies (15 atoms, 18 k-points, with a search for the band edges over many further k-points): 13 s on 16 vCPUs (Intel Xeon).", "Together these used 7.8 vCPU-minutes."]}}